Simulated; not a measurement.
{"formula": "AcZrSbO6", "space_group": "P-31c", "property": "orbital make-up of the electronic states", "method": {"name": "r²SCAN, with Löwdin's projections of the states", "program": "our DFT code", "known_error": "In our tests on 61 crystals, our DFT code and VASP agreed within 0.05 eV on a centre and 1 point on a share nine times in ten, but another choice of orbitals often changes a share by 10 to 60% of itself, and typically moves a centre by 0.1 eV, or by 0.3 for an early metal's d and 0.7 for a metal's p."}, "notes": ["Our DFT code projects the states on free atoms' orbitals, made orthogonal by Löwdin's method, and our own script averages over energy, so counts and shares are approximate.", "A shell's centre is the mean energy of the middle 80% of its filled states, over all its element's atoms, and its marks are the means around their 10% and 90% points. Its count includes its share of the bonds, so a formally empty shell has one too.", "What a shell has below the lowest energy that is counted, as in the 2s bands of N, O and F, is left out, so its count can be short.", "Energies are from the valence-band top, and states are counted down to −12 eV, or −17 for Sb 5s. A shell may have gaps between its marks, so its centre is a mean and needn't be a level. Weight in a distant band can pull a mark far out, and the centre too.", "The shares of the highest filled and the lowest empty state are means over any states that are degenerate with them. Those within 0.3 eV can differ, since a flatter band nearby can outweigh that state.", "The rest of the states lies in shells that aren't named, such as most elements' outer s, or in no orbital, as between the atoms. At the lowest empty state it is so large that the named shells are a poor description. Most metals' empty p shells aren't projected on, so their neighbours' counts and shares take in part of that weight.", "The d shell of Ac is wide enough to take in part of the neighbours' states, so its weight in the filled states can be too high.", "The f shell of Ac is empty in the free atom, so its count is mixed in from other states, and its weight in the filled states depends much on the projection.", "These states are calculated without spin–orbit coupling, which would split Sb 5p.", "The remaining notes are on the crystal's structure and ground state.", "The gap in r²SCAN is typically 20 to 30% too narrow, by our tests."], "values": {"filled_shells": {"Ac 6d": {"electrons_per_atom": 0.9, "centre_eV": -2.17, "lower_mark_eV": -4.2, "upper_mark_eV": -0.7}, "Ac 5f": {"electrons_per_atom": 0.4, "centre_eV": -1.55, "lower_mark_eV": -4.3, "upper_mark_eV": -0.4}, "Zr 4d": {"electrons_per_atom": 1.7, "centre_eV": -2.57, "lower_mark_eV": -4.5, "upper_mark_eV": -1.0}, "Sb 5s": {"electrons_per_atom": 0.7, "centre_eV": -6.96, "lower_mark_eV": -7.8, "upper_mark_eV": -6.5}, "Sb 5p": {"electrons_per_atom": 1.0, "centre_eV": -3.98, "lower_mark_eV": -4.3, "upper_mark_eV": -2.9}, "O 2p": {"electrons_per_atom": 5.0, "centre_eV": -1.65, "lower_mark_eV": -4.4, "upper_mark_eV": -0.3}}, "shares_within_0.3_eV_of_the_valence_band_top_percent": {"O 2p": 94, "Ac 5f": 1, "Ac 6d": 1, "Zr 4d": 1, "the rest": 3}, "shares_within_0.3_eV_of_the_conduction_band_bottom_percent": {"Zr 4d": 33, "Sb 5s": 23, "O 2p": 16, "Ac 5f": 1, "the rest": 26}, "shares_of_the_highest_filled_state_percent": {"O 2p": 92, "Ac 5f": 2, "the rest": 5}, "shares_of_the_lowest_empty_state_percent": {"Zr 4d": 23, "Sb 5s": 21, "O 2p": 14, "the rest": 41}}, "structure": {"cell": {"a": 5.448, "c": 10.641}, "sites": [["Ac", "2b", 0, 0, 0], ["Zr", "2c", "1/3", "2/3", 0.25], ["Sb", "2d", "2/3", "1/3", 0.25], ["O", "12i", 0.0155, 0.3818, 0.6449]], "relaxed_in": "r²SCAN", "starting_structure": "a calculated one from the Alexandria database"}, "ground_state": {"method": "r²SCAN", "program": "our DFT code", "energy_above_hull_meV_per_atom": 35, "magnetic_order": "none"}, "run_times": {"this_property": ["Our DFT code, r²SCAN single point with density of states (18 atoms, 108 k-points, 864-point k-mesh for the density of states): 47 s on 16 vCPUs (Intel Xeon)."]}}